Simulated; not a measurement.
{"formula": "Zr4Ir7Si6", "space_group": "Im-3m", "property": "Bader charges", "method": {"name": "r²SCAN, with Bader's analysis of the density", "program": "our DFT code", "known_error": "In our tests on over 100 crystals, our DFT code's and VASP's mean charges of an element differed by 0.01 e in the median, and by about 0.3 e at most, in perchlorates, where our DFT code's match a calculation with all the electrons."}, "notes": ["Sites are numbered by element in the order of the structure's list, and are given only where an element's atoms differ by 0.05 e or more.", "A Bader charge is not an oxidation state: in a salt it's usually smaller, and in an alloy it also counts how the atoms share the space.", "Our own script averages the atoms' charges, and gives any maximum of the density on a bond between two like atoms of a non-metal or metalloid to those atoms.", "Electrons between the atoms, as in an electride, count as an atom's unless the density has a maximum there.", "The values leave out spin–orbit coupling."], "structure": {"cell": {"a": 8.066}, "sites": [["Zr", "8c", 0.25, 0.25, 0.25], ["Ir", "2a", 0, 0, 0], ["Ir", "12d", 0.25, 0, 0.5], ["Si", "12e", 0.3206, 0, 0]], "relaxed_in": "r²SCAN", "starting_structure": "a calculated one from the Alexandria database"}, "values": {"mean_charges_e": {"Zr": 1.84, "Ir": -1.45, "Si": 0.47}, "charges_of_unlike_sites_e": {"Ir1": -1.4, "Ir2": -1.46}, "mean_basin_volumes_Å3": {"Zr": 12.4, "Ir": 19.7, "Si": 12.4}}, "ground_state": {"method": "r²SCAN", "program": "our DFT code", "energy_above_hull_meV_per_atom": 0, "magnetic_order": "none"}, "run_times": {"this_property": ["Our DFT code, r²SCAN single point with Bader charges (17 atoms, 7×7×7 k-mesh): 31 s on 4 vCPUs (AMD EPYC)."]}}